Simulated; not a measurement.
{"material": "bilayer TiTe₃", "family": "van der Waals bilayers", "design": {"layer": "TiTe3"}, "joint": "bilayer TiTe₃", "method": "Two layers in vacuum, at 0 K, with their atoms and lattice relaxed in r²SCAN+rVV10 (PAW, 500 eV, and 700 eV for the lattice). They are also pressed up to 1.2 Å closer and relaxed again, and the lower minimum is kept. Stiffnesses are those between the layers' centres of mass, with each plane of atoms free to move as a whole, and that for shear is the mean of two directions. The parted layers keep the joint's lattice. Where a crystal has two unlike gaps that alternate, only one is calculated. Band gaps are found on a k-mesh, where any spin–orbit shift is r²SCAN's, and any shift to HSE06 is interpolated from a mesh that may be coarser. Energies and forces have no spin–orbit coupling or dipole correction. No other stacking, magnetic order or charge-density wave is sought.", "check_against_measurements": {"summary": "Against the shear modes of few-layer graphene, hBN and 18 stacks of chalcogenides, measured by Raman scattering or pump and probe, the mean shear stiffness was 38% off in a change between two of them, and it met the check's bar only without Bi₂Te₃ (Zhao et al., 2014), which had been set aside beforehand. It was too low in every case, and by 26 to 62% in the tellurides, among them MnBi₂Te₄ (Bartram et al., 2022), the only magnet or ternary, and one crystal's softer direction was threefold off (Froehlicher et al., 2017). Against breathing modes the normal stiffness was too low in 17 of 20 crystals, and most of its error is from Bi₂Te₃ and MnBi₂Te₄, whose measurements others contradict. The gap was 0.15 Å wider on average than 26 bulk crystals' (Crystallography Open Database), or 0.08 Å without the four whose outermost atoms are pnictogens. The work of separation missed its bar, and at 0.19 J/m² off in a change did no better than predicting none.", "properties": {"shear stiffness": {"bar": "met", "least_change_taken_as_resolved": "40%"}, "normal stiffness": {"bar": "missed, with an error in a change of 76% on all 20 crystals, against a bar of 28%, and 104% for predicting no change", "least_change_taken_as_resolved": "80%"}, "gap between the layers": {"bar": "missed, with an error in a change of 0.33 Å, against a bar of 0.15, and 0.64 for predicting no change", "least_change_taken_as_resolved": "0.35 Å"}}, "failed": {"work of separation": "an error in a change of 0.19 J/m², against a bar of 0.10 and 0.19 for predicting no change"}}, "start": "The layers began as they lie in a library's structure of the crystal, which a learned potential had relaxed. The library doesn't list that structure as measured. Their gap began at 3.68 Å. Once relaxed, they were pressed 1.2 Å closer and relaxed again, which led to the same energy, within 0.002 J/m².", "spins": "The calculation has no spin polarisation.", "k_mesh": [14, 9], "values": {"normal_stiffness_GPa_per_nm": 57.2, "breathing_mode_per_cm": 22.1, "breathing_mode_share_of_rigid_motion": 0.98, "shear_stiffness_GPa_per_nm": 13.2, "shear_modes_per_cm": [6.2, 13.8], "gap_between_outermost_nuclei_angstrom": 3.351, "nearest_atoms": "Te–Te", "nearest_distance_angstrom": 4.08, "work_of_separation_J_per_m2": 0.406, "rigid_pull_angstrom_and_J_per_m2": [[-0.3575, 0.0617], [-0.1775, 0.0128], [0.0025, 0.0], [0.1825, 0.0098], [0.3625, 0.0329], [0.5425, 0.063], [0.7225, 0.0959], [0.9025, 0.1288], [1.0825, 0.16]], "one_layer_as_it_lies_in_the_joint": {"method": "r²SCAN+rVV10 without spin–orbit coupling", "band_gap_eV": 0}, "bilayer": {"method": "r²SCAN+rVV10 without spin–orbit coupling", "band_gap_eV": 0}}, "structure_before_relaxing": {"lattice_angstrom": [[3.7573, 0.0, 0.0], [0.0, 5.9455, 0.0], [0.0, 0.0, 32.4]], "symbols": ["Ti", "Te", "Te", "Te", "Te", "Ti", "Te", "Te", "Ti", "Te", "Te", "Te", "Te", "Ti", "Te", "Te"], "positions_angstrom": [[0.939, 0.847, 12.761], [0.939, 3.812, 11.585], [2.818, 2.269, 14.354], [2.818, 5.377, 14.362], [2.818, 0.833, 10.618], [2.818, 3.798, 9.442], [0.939, 5.213, 7.841], [0.939, 2.375, 7.849], [0.939, 5.491, 22.958], [0.939, 2.511, 21.782], [2.818, 0.968, 24.551], [2.818, 4.076, 24.559], [2.818, 5.477, 20.815], [2.818, 2.497, 19.639], [0.939, 3.912, 18.038], [0.939, 1.074, 18.046]], "layer": [0, 0, 0, 0, 0, 0, 0, 0, 1, 1, 1, 1, 1, 1, 1, 1]}, "structure": {"lattice_angstrom": [[3.7473, 0.0, 0.0], [0.0, 5.8956, 0.0], [0.0, 0.0, 32.4]], "symbols": ["Ti", "Te", "Te", "Te", "Te", "Ti", "Te", "Te", "Ti", "Te", "Te", "Te", "Te", "Ti", "Te", "Te"], "positions_angstrom": [[0.937, 0.84, 12.917], [0.937, 3.786, 11.728], [2.81, 2.249, 14.488], [2.81, 5.34, 14.523], [2.81, 0.834, 10.789], [2.81, 3.781, 9.609], [0.937, 5.168, 8.004], [0.937, 2.393, 8.003], [0.937, 5.431, 22.789], [0.937, 2.481, 21.608], [2.81, 0.922, 24.394], [2.81, 4.043, 24.394], [2.81, 5.426, 20.67], [2.81, 2.475, 19.48], [0.937, 3.871, 17.874], [0.937, 1.066, 17.91]], "layer": [0, 0, 0, 0, 0, 0, 0, 0, 1, 1, 1, 1, 1, 1, 1, 1]}, "run_times": ["r²SCAN+rVV10 relaxation of the lattice in the DFT code, 2 runs (16 atoms): 151 to 365 s each on 16 vCPUs (AMD EPYC, Intel Xeon).", "r²SCAN+rVV10 relaxation, 3 runs (8 to 16 atoms): 18 to 87 s each on 16 vCPUs (AMD EPYC, Intel Xeon).", "r²SCAN+rVV10 single points, 9 runs (16 atoms): 158 to 434 s each on 16 vCPUs (AMD EPYC, Intel Xeon).", "r²SCAN+rVV10 band edges, 2 runs (8 to 16 atoms): 14 to 90 s each on 16 vCPUs (AMD EPYC, Intel Xeon)."]}